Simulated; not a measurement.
{"formula": "Y5Zn2Te", "space_group": "I4/mcm", "property": "magnetic ground state among collinear orders", "method": {"name": "r²SCAN", "program": "dft", "known_error": "On metals with no moment on V to Ni or in an f shell in our tests, it told rightly whether a magnet has a net moment or is an antiferromagnet in 4 of 7, gave moments to 7 of 18 that have no magnetic order, and made weak magnets' moments several times too large. Its competing phases and elements may have used any of our builds. Put on one zero, their energies agreed within 0.13 meV per atom in nine of ten, but about one magnetic run in fifty ended in another state."}, "notes": ["The moments are spins alone, and a site's is that within a sphere whose radius is about 0.4 of its atom's shortest bond.", "A label such as Y1 counts that element's sites, in the structure's order.", "The values with spin–orbit coupling rest on a further run, with no atom moved and the spins started along c. All the others leave it out.", "The polarisation is averaged over about 0.1 eV."], "caution": "Some of these results are doubtful; see the notes after them.", "values": {"magnetic_order": "ferromagnetic", "kind_of_order_is_decided_in_this_method": false, "net_moment_μB_per_formula_unit": 1.29, "magnetisation_T": 0.071, "site_moments_μB": {"Y1": 0.2, "Y2": 0.1}, "spin_polarisation_at_fermi_level_percent": 36, "with_spin_orbit": {"sizes_of_spin_moments_μB": {"Y": 0.12}, "net_spin_moment_μB_per_formula_unit": 1.35}, "without_it_on_the_same_k_points": {"sizes_of_spin_moments_μB": {"Y": 0.12}, "net_spin_moment_μB_per_formula_unit": 1.35}, "list_of_orders": [{"order": "parallel spins", "energy_meV_per_magnetic_atom": 0}, {"order": "spins opposed in none of the Y1–Y1 pairs at 5.77 Å and half at 6.33 Å", "energy_meV_per_magnetic_atom": 2.0}, {"order": "spins opposed in none of the Y1–Y1 pairs at 5.77 Å and all at 6.33 Å", "energy_meV_per_magnetic_atom": 2.9}, {"order": "spins opposed in half of the Y1–Y1 pairs at 5.77 Å and none at 6.33 Å", "energy_meV_per_magnetic_atom": 5.3}]}, "structure": {"cell": {"a": 8.165, "c": 12.657}, "sites": [["Y", "4c", 0, 0, 0], ["Y", "16l", 0.154, 0.654, 0.1414], ["Zn", "8h", 0.359, 0.859, 0], ["Te", "4a", 0, 0, 0.25]], "relaxed_in": "r²SCAN", "starting_structure": "a calculated one from the Alexandria database"}, "ground_state": {"method": "r²SCAN", "program": "dft", "energy_above_hull_meV_per_atom": 21}, "notes_on_the_results": {"notes": ["By their coarse meshes of k-points, the list's energies can be several meV off.", "The magnetic order is undecided, since the lowest states are too close to rank with confidence. One of them has opposed spins and no net moment, and the values are for another. The pairs that Te bridges at over 140° are Y–Te–Y at 6.33 Å (180°) and 6.40 Å (142°). DFT often gives a metal weak moments that the real one lacks, so this one's may not be real.", "This is the lowest state found from nine collinear starts. The list's distances and energies, per Y, are from rougher runs with fewer k-points, on the structure relaxed from parallel spins. With the two compared states relaxed and with the full k-points, the best other state of short period (spins opposed in none of the pairs at 5.77 Å and all at 6.33 Å) lies 2.3 meV per Y higher. An order that turns over less often, as with two layers up and two down, or unevenly, as with one spin in four, lies closer to parallel spins, at +1.8 meV per Y with the full k-points, but isn't counted as the best other state. The list leaves out further states, from +5.6 up."]}}